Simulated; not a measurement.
{"formula": "Ti2Ta4C3P3", "space_group": "C2/c", "property": "electric field gradients and quadrupole couplings", "method": {"name": "r²SCAN", "program": "dft", "known_error": "In our tests on 74 crystals, 83 quadrupole couplings of various elements lay typically 10% from the measured ones, and within 25% four times in five, though small ones can be far off."}, "notes": ["The gradients are for atoms at rest. Vzz is the tensor's principal value of largest size. A coupling is the size of eQVzz/h, for the isotope's tabulated quadrupole moment Q (Stone, IAEA, INDC(NDS)-0833, 2021). A site's number counts its element's sites in the structure's order.", "Spin–orbit coupling is left out, which can move the gradients at and beside Ta. In our tests it moved some heavy elements' by next to nothing, and Bi's in Bi₂Se₃ by over half."], "caution": "Some of these results are doubtful; see the notes after them.", "structure": {"cell": {"a": 9.768, "b": 5.645, "c": 11.891, "beta": 105.9}, "sites": [["Ti", "8f", 0.0485, 0.0821, 0.8995], ["Ta", "8f", 0.1167, 0.4139, 0.1006], ["Ta", "8f", 0.2179, 0.4178, 0.3994], ["C", "4c", 0.25, 0.25, 0], ["C", "8f", 0.0823, 0.247, 0.5], ["P", "4e", 0, 0.5916, 0.25], ["P", "8f", 0.1624, 0.0791, 0.2501]], "relaxed_in": "r²SCAN", "starting_structure": "a calculated one from the Open Quantum Materials Database"}, "values": {"sites": {"Ti": {"Vzz_1e21_V_per_m2": -0.65, "asymmetry": 0.41, "Vzz_axis": "at 60° to its shortest bond (to C)", "isotope": "49Ti", "quadrupole_coupling_size_MHz": 3.88, "highest_NQR_line_MHz": 0.817}, "Ta1": {"Vzz_1e21_V_per_m2": -0.96, "asymmetry": 0.49, "isotope": "181Ta", "quadrupole_coupling_size_MHz": 73.7, "highest_NQR_line_MHz": 15.4}, "Ta2": {"Vzz_1e21_V_per_m2": -1.09, "asymmetry": 0.96, "isotope": "181Ta", "quadrupole_coupling_size_MHz": 83.9, "highest_NQR_line_MHz": 16.2}, "C1": {"Vzz_1e21_V_per_m2": 0.5, "asymmetry": 0.24}, "C2": {"Vzz_1e21_V_per_m2": 0.36, "asymmetry": 0.95}, "P1": {"Vzz_1e21_V_per_m2": -1.21, "asymmetry": 0.19}, "P2": {"Vzz_1e21_V_per_m2": -1.25, "asymmetry": 0.21}}}, "ground_state": {"method": "r²SCAN", "program": "dft", "energy_above_hull_meV_per_atom": 0, "magnetic_order": "none"}, "notes_on_the_results": {"notes": ["At Ta1, Ta2, C1, C2, P1 and P2, a coarser mesh of k-points may change the gradient by up to a quarter, or by 0.04 × 10²¹ V/m² where it is small.", "Where the asymmetry is near 1, Vzz's sign and axis say little."]}, "run_times": {"this_property": ["r²SCAN single point with electric field gradients, 2 runs (24 atoms): 19 s (288 k-points) and 34 s (605 k-points) on 16 vCPUs (AMD EPYC)."]}}